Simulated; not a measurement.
{"formula": "Ti6PtAl2", "space_group": "P-62m", "property": "relaxed structure and formation energy", "method": {"name": "r²SCAN", "program": "dft", "known_error": "On alloys and other crystals with few anions or none in our tests, it missed measured formation enthalpies by 0.05 eV per atom and volumes by 1.5% on average. Its competing phases and elements may have used any of our builds. Put on one zero, their energies agreed within 0.13 meV per atom in nine of ten, but about one magnetic run in fifty ended in another state."}, "notes": ["A learned potential took the relaxation's first steps, and DFT finished it. No distortion of lower symmetry was looked for, except any that an order of spins or orbitals brings, so the crystal may be unstable against one.", "The values with spin–orbit coupling rest on a further run, with no atom moved. All the others leave it out.", "The hull is built from a list of measured and predicted phases of these elements, in the same method. Most of those were relaxed by a learned potential and then loosely by DFT, which in a few left the potential's cell as it was.", "In our tests the cohesive energies of 22 transition metals missed by 0.4 eV per atom on average, and a compound carries its elements' errors in proportion.", "The states at the Fermi level are averaged over about 0.1 eV.", "A label such as Ti1 counts that element's sites, in the structure's order.", "The formation energy is relative to ω-Ti (lower in r²SCAN than its usual form), fcc Pt and fcc Al.", "Our list of phases has no other structure of this formula, so none was compared."], "structure": {"cell": {"a": 7.517, "c": 3.091}, "sites": [["Ti", "3f", 0.3961, 0, 0], ["Ti", "3g", 0.727, 0, 0.5], ["Pt", "1a", 0, 0, 0], ["Al", "2d", "1/3", "2/3", 0.5]], "relaxed_in": "r²SCAN", "before_relaxation": {"source": "a guess, made by putting other elements into another crystal's structure, and relaxing or resizing it with learned potentials", "space_group": "P-62m", "cell": {"a": 7.532, "c": 3.105}, "sites": [["Ti", "3f", 0.4001, 0, 0], ["Ti", "3g", 0.728, 0, 0.5], ["Pt", "1a", 0, 0, 0], ["Al", "2d", "1/3", "2/3", 0.5]]}}, "values": {"formation_energy_eV_per_atom": -0.456, "energy_above_hull_meV_per_atom": 67, "cohesive_energy_eV_per_atom": 5.01, "band_gap_eV": 0.0, "states_at_fermi_level_per_eV_per_atom": 0.89, "unenhanced_sommerfeld_coefficient_mJ_per_K2_per_mol_of_atoms": 2.09, "density_g_per_cm3": 5.89, "volume_Å3_per_atom": 16.81, "magnetic_order": "none", "list_of_orders": [{"order": "spins opposed in all of the Ti2–Ti2 pairs at 3.09 Å (0.2 μB on Ti)", "energy_meV_per_magnetic_atom": -1.3}, {"order": "no moments", "energy_meV_per_magnetic_atom": 0}], "formation_energy_with_spin_orbit_eV_per_atom": -0.458, "band_gap_with_spin_orbit_eV": 0.0, "states_at_fermi_level_with_spin_orbit_per_eV_per_atom": 0.87, "dimensions_of_bonding": 3, "is_polar": false, "nearest_neighbours_Å": {"Ti–Pt": 2.57, "Ti–Al": 2.76}, "neighbours": {"Ti1": "4 Al at 2.78 Å, 8 Ti (2 at 2.93, 4 at 3.06 and 2 at 3.09 Å) and 1 Pt at 2.98 Å", "Ti2": "2 Pt at 2.57 Å, 2 Al at 2.76 Å and 8 Ti (2 at 2.93, 4 at 3.06 and 2 at 3.09 Å)", "Pt": "9 Ti (6 at 2.57 and 3 at 2.98 Å)", "Al": "9 Ti (3 at 2.76 and 6 at 2.78 Å) and 2 Al at 3.09 Å"}, "shortest_distances_of_other_pairs_Å": {"Pt–Pt": 3.09}, "lowest_mixture_of_other_formulas": [{"formula": "Ti3Pt", "space_group": "Pm-3n", "share_of_atoms": 0.444, "formation_energy_eV_per_atom": -0.694, "structure_is_from": "the Materials Project"}, {"formula": "TiAl", "space_group": "P4/mmm", "share_of_atoms": 0.333, "formation_energy_eV_per_atom": -0.444, "structure_is_from": "the Materials Project"}, {"formula": "Ti3Al", "space_group": "P6_3/mmc", "share_of_atoms": 0.222, "formation_energy_eV_per_atom": -0.296, "structure_is_from": "the Materials Project"}], "energy_above_that_mixture_meV_per_atom": 67}, "notes_on_the_results": {"notes": ["The relaxed crystal is itself among the listed phases, one built by analogy with a form of Hf₆PtAl₂.", "No state is clearly lower than this one, of those found from ten collinear starts. The list's distances and energies, per magnetic atom, are from rougher runs with fewer k-points, on the structure relaxed from parallel spins. With the two compared states relaxed and with the full k-points, the lowest of them lies 0.3 meV per magnetic atom below this state, which is too little to count. The atoms that count as magnetic here are half of the Ti."]}, "run_times": {"relaxation_and_ground_state": ["The learned potential PET-MAD, first guess at the structure, which DFT may not use (9 atoms): 13 s on 4 vCPUs (AMD EPYC).", "r²SCAN single point, 15 runs (9 atoms): from 11 s (275 k-points, light settings) to 61 s (275 k-points, spin-polarised, light settings) on 4 vCPUs (Intel Xeon), summing to 8.5 min.", "r²SCAN single point, 7 runs (spin-polarised): from 19 s (18 atoms, 150 k-points, light settings) to 1.8 min (18 atoms, 392 k-points) on 16 vCPUs (Intel Xeon), summing to 5.6 min.", "r²SCAN relaxation (9 atoms, 300 k-points, 6 steps): 27 s on 4 vCPUs (Intel Xeon).", "r²SCAN relaxation (18 atoms, 392 k-points, spin-polarised, 4 steps): 95 s on 16 vCPUs (Intel Xeon).", "r²SCAN single point with band energies (9 atoms, 351 k-points, bands at 152 k-points): 20 s on 16 vCPUs (Intel Xeon).", "r²SCAN single point with density of states (9 atoms, 160 k-points, 1,280-point k-mesh for the density of states): 32 s on 4 vCPUs (Intel Xeon).", "r²SCAN+SOC single point with density of states (9 atoms, 160 k-points, 1,280-point k-mesh for the density of states): 23 s on 16 vCPUs (Intel Xeon).", "Together these used 2.7 vCPU-hours."]}}